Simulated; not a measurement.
{"formula": "NH4Al(CO3)(OH)2", "space_group": "Pnma", "property": "infrared spectrum", "method": {"name": "r²SCAN+rVV10, from the harmonic vibrations at Γ and the Born charges, with the response to a field in r²SCAN", "program": "dft", "known_error": "In our tests of r²SCAN on 200 measured infrared and Raman lines of 41 crystals, half of the frequencies were within 1.6% and nine in ten within 7%, soft ones worst, but no intensity was compared with a measurement."}, "notes": ["By symmetry, the optical modes are 25Ag + 17B1g + 25B2g + 17B3g, seen in Raman spectra alone; 24B1u + 16B2u + 24B3u, seen in infrared spectra alone; and 17Au, seen in neither.", "Only a few kinds of bond are examined in naming a mode's motion, so it may also stretch others.", "The lines are at their harmonic, transverse frequencies. Stability away from Γ wasn't calculated. Intensities are areas, averaged over directions and for a mole of the formula as it's written. A relative one has the largest as 100, and is null where symmetry forbids the line. Brackets give the direction of the field that is absorbed. Only the main shares of the kinetic energy are given.", "Harmonic stretches of bonds to H lie several per cent above the real ones.", "The remaining notes are on the crystal's structure and ground state.", "The gap in r²SCAN+rVV10 is typically 20 to 30% too narrow, by our tests."], "caution": "Some of these results are doubtful; see the notes after them.", "values": {"infrared_active_lines": 64, "strongest_line_cm-1": 3556, "its_intensity_km_per_mol": 1271, "total_intensity_km_per_mol": 13127, "highest_polar_longitudinal_frequency_cm-1": 3593, "lines": [{"frequency_cm-1": 40, "symmetry": "B1g", "relative_intensity": null, "raman_active": true, "kinetic_energy": "O 58%, Al 26%"}, {"frequency_cm-1": 63, "symmetry": "Ag", "relative_intensity": null, "raman_active": true, "kinetic_energy": "O 61%, Al 20%"}, {"frequency_cm-1": 91, "symmetry": "B3g", "relative_intensity": null, "raman_active": true, "kinetic_energy": "O 77%", "motion": "shifts CO₃ groups"}, {"frequency_cm-1": 111, "symmetry": "Au", "relative_intensity": null, "raman_active": false, "kinetic_energy": "O 77%", "motion": "shifts CO₃ groups"}, {"frequency_cm-1": 136, "symmetry": "B2g", "relative_intensity": null, "raman_active": true, "kinetic_energy": "O 56%, N 18%", "motion": "shifts CO₃ groups"}, {"frequency_cm-1": 140, "symmetry": "Au", "relative_intensity": null, "raman_active": false, "kinetic_energy": "O 85%", "motion": "turns CO₃ groups"}, {"frequency_cm-1": 142, "symmetry": "B2g", "relative_intensity": null, "raman_active": true, "kinetic_energy": "O 56%, Al 16%"}, {"frequency_cm-1": 147, "symmetry": "B1u (∥ c)", "relative_intensity": 0, "raman_active": false, "kinetic_energy": "O 49%, N 32%", "motion": "shifts CO₃ groups"}, {"frequency_cm-1": 153, "symmetry": "B1g", "relative_intensity": null, "raman_active": true, "kinetic_energy": "O 79%, C 15%", "motion": "shifts CO₃ groups"}, {"frequency_cm-1": 155, "symmetry": "B3g", "relative_intensity": null, "raman_active": true, "kinetic_energy": "O 82%", "motion": "turns CO₃ groups"}, {"frequency_cm-1": 165, "symmetry": "Ag", "relative_intensity": null, "raman_active": true, "kinetic_energy": "O 40%, N 26%, Al 22%"}, {"frequency_cm-1": 166, "symmetry": "B3g", "relative_intensity": null, "raman_active": true, "kinetic_energy": "O 80%", "motion": "turns CO₃ groups"}, {"frequency_cm-1": 167, "symmetry": "Au", "relative_intensity": null, "raman_active": false, "kinetic_energy": "O 86%", "motion": "turns CO₃ groups"}, {"frequency_cm-1": 168, "symmetry": "B2u (∥ b)", "relative_intensity": 10, "raman_active": false, "kinetic_energy": "O 61%, N 18%"}, {"frequency_cm-1": 183, "symmetry": "B3u (∥ a)", "relative_intensity": 0, "raman_active": false, "kinetic_energy": "O 42%, Al 25%, N 23%"}, {"frequency_cm-1": 185, "symmetry": "B2u (∥ b)", "relative_intensity": 0, "raman_active": false, "kinetic_energy": "O 74%, N 17%", "motion": "turns CO₃ groups"}, {"frequency_cm-1": 189, "symmetry": "B1g", "relative_intensity": null, "raman_active": true, "kinetic_energy": "O 47%, N 41%"}, {"frequency_cm-1": 200, "symmetry": "B2u (∥ b)", "relative_intensity": 0, "raman_active": false, "kinetic_energy": "O 81%", "motion": "turns CO₃ groups"}, {"frequency_cm-1": 204, "symmetry": "Au", "relative_intensity": null, "raman_active": false, "kinetic_energy": "N 58%, O 25%, H 16%", "motion": "shifts NH₄ groups"}, {"frequency_cm-1": 204, "symmetry": "B1g", "relative_intensity": null, "raman_active": true, "kinetic_energy": "O 92%", "motion": "turns CO₃ groups"}, {"frequency_cm-1": 205, "symmetry": "Ag", "relative_intensity": null, "raman_active": true, "kinetic_energy": "N 61%, H 20%", "motion": "shifts NH₄ groups"}, {"frequency_cm-1": 207, "symmetry": "B3u (∥ a)", "relative_intensity": 1, "raman_active": false, "kinetic_energy": "N 60%, H 19%, O 18%", "motion": "shifts NH₄ groups"}, {"frequency_cm-1": 209, "symmetry": "B3g", "relative_intensity": null, "raman_active": true, "kinetic_energy": "N 53%, O 32%", "motion": "shifts NH₄ groups"}, {"frequency_cm-1": 214, "symmetry": "B2g", "relative_intensity": null, "raman_active": true, "kinetic_energy": "N 68%, H 20%", "motion": "shifts NH₄ groups"}, {"frequency_cm-1": 225, "symmetry": "B1u (∥ c)", "relative_intensity": 7, "raman_active": false, "kinetic_energy": "N 59%, H 19%", "motion": "shifts NH₄ groups"}, {"frequency_cm-1": 256, "symmetry": "Ag", "relative_intensity": null, "raman_active": true, "kinetic_energy": "N 41%, O 28%, Al 17%"}, {"frequency_cm-1": 260, "symmetry": "B3u (∥ a)", "relative_intensity": 8, "raman_active": false, "kinetic_energy": "N 42%, O 28%"}, {"frequency_cm-1": 278, "symmetry": "B1u (∥ c)", "relative_intensity": 1, "raman_active": false, "kinetic_energy": "N 50%, O 28%, H 15%", "motion": "shifts NH₄ groups"}, {"frequency_cm-1": 280, "symmetry": "B2g", "relative_intensity": null, "raman_active": true, "kinetic_energy": "N 48%, O 32%", "motion": "shifts NH₄ groups"}, {"frequency_cm-1": 287, "symmetry": "B2u (∥ b)", "relative_intensity": 0, "raman_active": false, "kinetic_energy": "O 62%, N 17%"}, {"frequency_cm-1": 292, "symmetry": "B1g", "relative_intensity": null, "raman_active": true, "kinetic_energy": "O 63%, N 16%"}, {"frequency_cm-1": 299, "symmetry": "Ag", "relative_intensity": null, "raman_active": true, "kinetic_energy": "O 76%, C 18%", "motion": "shifts CO₃ groups"}, {"frequency_cm-1": 310, "symmetry": "B3u (∥ a)", "relative_intensity": 8, "raman_active": false, "kinetic_energy": "O 67%, Al 21%"}, {"frequency_cm-1": 311, "symmetry": "Au", "relative_intensity": null, "raman_active": false, "kinetic_energy": "Al 65%, O 28%"}, {"frequency_cm-1": 313, "symmetry": "Ag", "relative_intensity": null, "raman_active": true, "kinetic_energy": "O 64%, Al 18%"}, {"frequency_cm-1": 315, "symmetry": "B3g", "relative_intensity": null, "raman_active": true, "kinetic_energy": "Al 65%, O 31%"}, {"frequency_cm-1": 320, "symmetry": "B2g", "relative_intensity": null, "raman_active": true, "kinetic_energy": "O 98%", "motion": "turns CO₃ groups"}, {"frequency_cm-1": 320, "symmetry": "B1u (∥ c)", "relative_intensity": 0, "raman_active": false, "kinetic_energy": "O 96%", "motion": "turns CO₃ groups"}, {"frequency_cm-1": 330, "symmetry": "B2u (∥ b)", "relative_intensity": 8, "raman_active": false, "kinetic_energy": "O 88%", "motion": "shifts OH groups"}, {"frequency_cm-1": 330, "symmetry": "B1g", "relative_intensity": null, "raman_active": true, "kinetic_energy": "O 86%", "motion": "shifts OH groups"}, {"frequency_cm-1": 334, "symmetry": "B3u (∥ a)", "relative_intensity": 1, "raman_active": false, "kinetic_energy": "O 75%, C 18%", "motion": "shifts CO₃ groups"}, {"frequency_cm-1": 335, "symmetry": "Au", "relative_intensity": null, "raman_active": false, "kinetic_energy": "O 86%", "motion": "shifts OH groups"}, {"frequency_cm-1": 338, "symmetry": "B3g", "relative_intensity": null, "raman_active": true, "kinetic_energy": "O 87%", "motion": "shifts OH groups"}, {"frequency_cm-1": 349, "symmetry": "B1g", "relative_intensity": null, "raman_active": true, "kinetic_energy": "O 91%", "motion": "shifts OH groups"}, {"frequency_cm-1": 350, "symmetry": "B2u (∥ b)", "relative_intensity": 1, "raman_active": false, "kinetic_energy": "O 91%", "motion": "shifts OH groups"}, {"frequency_cm-1": 393, "symmetry": "Ag", "relative_intensity": null, "raman_active": true, "kinetic_energy": "O 79%", "motion": "shifts OH groups"}, {"frequency_cm-1": 394, "symmetry": "B2g", "relative_intensity": null, "raman_active": true, "kinetic_energy": "O 67%"}, {"frequency_cm-1": 409, "symmetry": "B3u (∥ a)", "relative_intensity": 1, "raman_active": false, "kinetic_energy": "O 48%, Al 45%", "motion": "stretches Al–O"}, {"frequency_cm-1": 411, "symmetry": "B3u (∥ a)", "relative_intensity": 0, "raman_active": false, "kinetic_energy": "O 66%"}, {"frequency_cm-1": 412, "symmetry": "Ag", "relative_intensity": null, "raman_active": true, "kinetic_energy": "Al 51%, O 45%", "motion": "stretches Al–O"}, {"frequency_cm-1": 413, "symmetry": "Au", "relative_intensity": null, "raman_active": false, "kinetic_energy": "O 63%, H 34%", "motion": "shifts OH groups"}, {"frequency_cm-1": 415, "symmetry": "B3g", "relative_intensity": null, "raman_active": true, "kinetic_energy": "O 64%, H 33%", "motion": "shifts OH groups"}, {"frequency_cm-1": 416, "symmetry": "B1u (∥ c)", "relative_intensity": 2, "raman_active": false, "kinetic_energy": "O 66%"}, {"frequency_cm-1": 449, "symmetry": "B2u (∥ b)", "relative_intensity": 7, "raman_active": false, "kinetic_energy": "H 91%", "motion": "turns NH₄ groups"}, {"frequency_cm-1": 452, "symmetry": "B1g", "relative_intensity": null, "raman_active": true, "kinetic_energy": "H 91%", "motion": "turns NH₄ groups"}, {"frequency_cm-1": 458, "symmetry": "B1u (∥ c)", "relative_intensity": 3, "raman_active": false, "kinetic_energy": "H 68%, O 21%", "motion": "turns NH₄ groups"}, {"frequency_cm-1": 459, "symmetry": "B2g", "relative_intensity": null, "raman_active": true, "kinetic_energy": "H 72%, O 23%", "motion": "turns NH₄ groups"}, {"frequency_cm-1": 468, "symmetry": "B3u (∥ a)", "relative_intensity": 2, "raman_active": false, "kinetic_energy": "H 88%", "motion": "turns NH₄ groups"}, {"frequency_cm-1": 470, "symmetry": "Ag", "relative_intensity": null, "raman_active": true, "kinetic_energy": "H 89%", "motion": "turns NH₄ groups"}, {"frequency_cm-1": 471, "symmetry": "B3g", "relative_intensity": null, "raman_active": true, "kinetic_energy": "H 71%, O 21%", "motion": "turns NH₄ groups"}, {"frequency_cm-1": 473, "symmetry": "Au", "relative_intensity": null, "raman_active": false, "kinetic_energy": "H 68%, O 22%", "motion": "turns NH₄ groups"}, {"frequency_cm-1": 482, "symmetry": "B1u (∥ c)", "relative_intensity": 21, "raman_active": false, "kinetic_energy": "O 62%, Al 29%", "motion": "shifts OH groups"}, {"frequency_cm-1": 496, "symmetry": "B2g", "relative_intensity": null, "raman_active": true, "kinetic_energy": "O 67%, Al 27%", "motion": "shifts OH groups"}, {"frequency_cm-1": 502, "symmetry": "B2u (∥ b)", "relative_intensity": 5, "raman_active": false, "kinetic_energy": "H 91%", "motion": "turns NH₄ groups"}, {"frequency_cm-1": 504, "symmetry": "B3u (∥ a)", "relative_intensity": 36, "raman_active": false, "kinetic_energy": "Al 50%, O 46%", "motion": "stretches Al–O"}, {"frequency_cm-1": 504, "symmetry": "Ag", "relative_intensity": null, "raman_active": true, "kinetic_energy": "Al 48%, O 45%", "motion": "stretches Al–O"}, {"frequency_cm-1": 505, "symmetry": "B1u (∥ c)", "relative_intensity": 0, "raman_active": false, "kinetic_energy": "O 78%, H 19%", "motion": "shifts OH groups"}, {"frequency_cm-1": 506, "symmetry": "B2g", "relative_intensity": null, "raman_active": true, "kinetic_energy": "O 75%, H 23%", "motion": "shifts OH groups"}, {"frequency_cm-1": 508, "symmetry": "B3g", "relative_intensity": null, "raman_active": true, "kinetic_energy": "O 58%, H 30%", "motion": "shifts OH groups"}, {"frequency_cm-1": 508, "symmetry": "B1g", "relative_intensity": null, "raman_active": true, "kinetic_energy": "H 89%", "motion": "turns NH₄ groups"}, {"frequency_cm-1": 514, "symmetry": "Au", "relative_intensity": null, "raman_active": false, "kinetic_energy": "O 62%, H 28%", "motion": "shifts OH groups"}, {"frequency_cm-1": 525, "symmetry": "B1u (∥ c)", "relative_intensity": 17, "raman_active": false, "kinetic_energy": "Al 59%, O 31%"}, {"frequency_cm-1": 536, "symmetry": "B3g", "relative_intensity": null, "raman_active": true, "kinetic_energy": "H 67%, O 30%", "motion": "turns NH₄ groups"}, {"frequency_cm-1": 538, "symmetry": "Au", "relative_intensity": null, "raman_active": false, "kinetic_energy": "H 71%, O 27%", "motion": "turns NH₄ groups"}, {"frequency_cm-1": 567, "symmetry": "B2g", "relative_intensity": null, "raman_active": true, "kinetic_energy": "Al 62%, O 25%", "motion": "stretches Al–O"}, {"frequency_cm-1": 572, "symmetry": "B3u (∥ a)", "relative_intensity": 0, "raman_active": false, "kinetic_energy": "O 94%", "motion": "shifts OH groups"}, {"frequency_cm-1": 578, "symmetry": "Ag", "relative_intensity": null, "raman_active": true, "kinetic_energy": "O 95%", "motion": "shifts OH groups"}, {"frequency_cm-1": 642, "symmetry": "B2u (∥ b)", "relative_intensity": 23, "raman_active": false, "kinetic_energy": "Al 48%, O 40%", "motion": "stretches Al–O"}, {"frequency_cm-1": 643, "symmetry": "B1u (∥ c)", "relative_intensity": 0, "raman_active": false, "kinetic_energy": "Al 53%, O 45%", "motion": "stretches Al–O"}, {"frequency_cm-1": 643, "symmetry": "B2g", "relative_intensity": null, "raman_active": true, "kinetic_energy": "Al 61%, O 36%", "motion": "stretches Al–O"}, {"frequency_cm-1": 645, "symmetry": "B1g", "relative_intensity": null, "raman_active": true, "kinetic_energy": "Al 45%, O 39%, H 15%", "motion": "stretches Al–O"}, {"frequency_cm-1": 730, "symmetry": "Ag", "relative_intensity": null, "raman_active": true, "kinetic_energy": "O 95%", "motion": "bends CO₃ groups"}, {"frequency_cm-1": 733, "symmetry": "B3u (∥ a)", "relative_intensity": 0, "raman_active": false, "kinetic_energy": "O 96%", "motion": "bends CO₃ groups"}, {"frequency_cm-1": 734, "symmetry": "B2g", "relative_intensity": null, "raman_active": true, "kinetic_energy": "O 92%", "motion": "bends CO₃ groups"}, {"frequency_cm-1": 740, "symmetry": "B1u (∥ c)", "relative_intensity": 3, "raman_active": false, "kinetic_energy": "O 88%", "motion": "bends CO₃ groups"}, {"frequency_cm-1": 760, "symmetry": "B1u (∥ c)", "relative_intensity": 0, "raman_active": false, "kinetic_energy": "O 90%", "motion": "bends CO₃ groups"}, {"frequency_cm-1": 762, "symmetry": "B2g", "relative_intensity": null, "raman_active": true, "kinetic_energy": "O 91%", "motion": "bends CO₃ groups"}, {"frequency_cm-1": 766, "symmetry": "Au", "relative_intensity": null, "raman_active": false, "kinetic_energy": "H 80%", "motion": "turns OH groups"}, {"frequency_cm-1": 773, "symmetry": "B3u (∥ a)", "relative_intensity": 0, "raman_active": false, "kinetic_energy": "O 87%", "motion": "bends CO₃ groups"}, {"frequency_cm-1": 776, "symmetry": "Ag", "relative_intensity": null, "raman_active": true, "kinetic_energy": "O 87%", "motion": "bends CO₃ groups"}, {"frequency_cm-1": 783, "symmetry": "B3g", "relative_intensity": null, "raman_active": true, "kinetic_energy": "H 89%", "motion": "turns OH groups"}, {"frequency_cm-1": 784, "symmetry": "B1g", "relative_intensity": null, "raman_active": true, "kinetic_energy": "H 82%", "motion": "turns OH groups"}, {"frequency_cm-1": 793, "symmetry": "B2u (∥ b)", "relative_intensity": 10, "raman_active": false, "kinetic_energy": "H 83%", "motion": "turns OH groups"}, {"frequency_cm-1": 844, "symmetry": "B3g", "relative_intensity": null, "raman_active": true, "kinetic_energy": "C 74%, O 20%", "motion": "bends CO₃ groups"}, {"frequency_cm-1": 845, "symmetry": "B2u (∥ b)", "relative_intensity": 11, "raman_active": false, "kinetic_energy": "C 71%, O 18%", "motion": "bends CO₃ groups"}, {"frequency_cm-1": 848, "symmetry": "B1g", "relative_intensity": null, "raman_active": true, "kinetic_energy": "C 69%, O 20%", "motion": "bends CO₃ groups"}, {"frequency_cm-1": 850, "symmetry": "Au", "relative_intensity": null, "raman_active": false, "kinetic_energy": "C 68%, O 18%", "motion": "bends CO₃ groups"}, {"frequency_cm-1": 852, "symmetry": "Ag", "relative_intensity": null, "raman_active": true, "kinetic_energy": "H 93%", "motion": "turns OH groups"}, {"frequency_cm-1": 861, "symmetry": "B2g", "relative_intensity": null, "raman_active": true, "kinetic_energy": "H 85%", "motion": "turns OH groups"}, {"frequency_cm-1": 873, "symmetry": "B1u (∥ c)", "relative_intensity": 12, "raman_active": false, "kinetic_energy": "H 89%", "motion": "turns OH groups"}, {"frequency_cm-1": 878, "symmetry": "B3u (∥ a)", "relative_intensity": 1, "raman_active": false, "kinetic_energy": "H 95%", "motion": "turns OH groups"}, {"frequency_cm-1": 986, "symmetry": "B1g", "relative_intensity": null, "raman_active": true, "kinetic_energy": "H 94%", "motion": "turns OH groups"}, {"frequency_cm-1": 986, "symmetry": "B2u (∥ b)", "relative_intensity": 0, "raman_active": false, "kinetic_energy": "H 94%", "motion": "turns OH groups"}, {"frequency_cm-1": 996, "symmetry": "Au", "relative_intensity": null, "raman_active": false, "kinetic_energy": "H 91%", "motion": "turns OH groups"}, {"frequency_cm-1": 996, "symmetry": "B3g", "relative_intensity": null, "raman_active": true, "kinetic_energy": "H 92%", "motion": "turns OH groups"}, {"frequency_cm-1": 1003, "symmetry": "B3u (∥ a)", "relative_intensity": 56, "raman_active": false, "kinetic_energy": "H 91%", "motion": "turns OH groups"}, {"frequency_cm-1": 1004, "symmetry": "Ag", "relative_intensity": null, "raman_active": true, "kinetic_energy": "H 91%", "motion": "turns OH groups"}, {"frequency_cm-1": 1011, "symmetry": "B1u (∥ c)", "relative_intensity": 0, "raman_active": false, "kinetic_energy": "H 92%", "motion": "turns OH groups"}, {"frequency_cm-1": 1012, "symmetry": "B2g", "relative_intensity": null, "raman_active": true, "kinetic_energy": "H 92%", "motion": "turns OH groups"}, {"frequency_cm-1": 1112, "symmetry": "Ag", "relative_intensity": null, "raman_active": true, "kinetic_energy": "O 99%", "motion": "stretches C–O symmetrically"}, {"frequency_cm-1": 1113, "symmetry": "B3u (∥ a)", "relative_intensity": 0, "raman_active": false, "kinetic_energy": "O 99%", "motion": "stretches C–O symmetrically"}, {"frequency_cm-1": 1114, "symmetry": "B1u (∥ c)", "relative_intensity": 5, "raman_active": false, "kinetic_energy": "O 98%", "motion": "stretches C–O symmetrically"}, {"frequency_cm-1": 1117, "symmetry": "B2g", "relative_intensity": null, "raman_active": true, "kinetic_energy": "O 98%", "motion": "stretches C–O symmetrically"}, {"frequency_cm-1": 1409, "symmetry": "B1u (∥ c)", "relative_intensity": 3, "raman_active": false, "kinetic_energy": "C 64%, O 27%", "motion": "stretches C–O antisymmetrically"}, {"frequency_cm-1": 1413, "symmetry": "B3u (∥ a)", "relative_intensity": 60, "raman_active": false, "kinetic_energy": "C 62%, O 25%", "motion": "stretches C–O antisymmetrically"}, {"frequency_cm-1": 1414, "symmetry": "B2g", "relative_intensity": null, "raman_active": true, "kinetic_energy": "C 42%, H 36%, O 18%", "motion": "stretches C–O antisymmetrically"}, {"frequency_cm-1": 1415, "symmetry": "Ag", "relative_intensity": null, "raman_active": true, "kinetic_energy": "H 43%, C 36%, O 15%"}, {"frequency_cm-1": 1442, "symmetry": "B1u (∥ c)", "relative_intensity": 29, "raman_active": false, "kinetic_energy": "H 63%, C 22%", "motion": "bends NH₄ groups"}, {"frequency_cm-1": 1444, "symmetry": "Ag", "relative_intensity": null, "raman_active": true, "kinetic_energy": "C 61%, O 23%", "motion": "stretches C–O antisymmetrically"}, {"frequency_cm-1": 1445, "symmetry": "B2g", "relative_intensity": null, "raman_active": true, "kinetic_energy": "C 53%, H 25%, O 20%", "motion": "stretches C–O antisymmetrically"}, {"frequency_cm-1": 1452, "symmetry": "B3u (∥ a)", "relative_intensity": 9, "raman_active": false, "kinetic_energy": "H 80%", "motion": "bends NH₄ groups"}, {"frequency_cm-1": 1472, "symmetry": "B2u (∥ b)", "relative_intensity": 7, "raman_active": false, "kinetic_energy": "H 89%", "motion": "bends NH₄ groups"}, {"frequency_cm-1": 1473, "symmetry": "Au", "relative_intensity": null, "raman_active": false, "kinetic_energy": "H 89%", "motion": "bends NH₄ groups"}, {"frequency_cm-1": 1482, "symmetry": "B1g", "relative_intensity": null, "raman_active": true, "kinetic_energy": "H 89%", "motion": "bends NH₄ groups"}, {"frequency_cm-1": 1483, "symmetry": "B3g", "relative_intensity": null, "raman_active": true, "kinetic_energy": "H 89%", "motion": "bends NH₄ groups"}, {"frequency_cm-1": 1506, "symmetry": "Ag", "relative_intensity": null, "raman_active": true, "kinetic_energy": "H 70%", "motion": "bends NH₄ groups"}, {"frequency_cm-1": 1524, "symmetry": "B2g", "relative_intensity": null, "raman_active": true, "kinetic_energy": "H 67%, C 17%", "motion": "bends NH₄ groups"}, {"frequency_cm-1": 1528, "symmetry": "B3u (∥ a)", "relative_intensity": 16, "raman_active": false, "kinetic_energy": "H 68%, C 16%", "motion": "bends NH₄ groups"}, {"frequency_cm-1": 1532, "symmetry": "B1u (∥ c)", "relative_intensity": 66, "raman_active": false, "kinetic_energy": "H 68%, C 16%", "motion": "bends NH₄ groups"}, {"frequency_cm-1": 1538, "symmetry": "B1u (∥ c)", "relative_intensity": 46, "raman_active": false, "kinetic_energy": "H 42%, C 38%"}, {"frequency_cm-1": 1554, "symmetry": "B2g", "relative_intensity": null, "raman_active": true, "kinetic_energy": "H 51%, C 31%", "motion": "bends NH₄ groups"}, {"frequency_cm-1": 1566, "symmetry": "Ag", "relative_intensity": null, "raman_active": true, "kinetic_energy": "H 53%, C 30%", "motion": "bends NH₄ groups"}, {"frequency_cm-1": 1628, "symmetry": "B3u (∥ a)", "relative_intensity": 0, "raman_active": false, "kinetic_energy": "C 51%, H 26%, O 21%", "motion": "stretches C–O antisymmetrically"}, {"frequency_cm-1": 1739, "symmetry": "Au", "relative_intensity": null, "raman_active": false, "kinetic_energy": "H 100%", "motion": "bends NH₄ groups"}, {"frequency_cm-1": 1739, "symmetry": "B2u (∥ b)", "relative_intensity": 2, "raman_active": false, "kinetic_energy": "H 100%", "motion": "bends NH₄ groups"}, {"frequency_cm-1": 1743, "symmetry": "B1g", "relative_intensity": null, "raman_active": true, "kinetic_energy": "H 100%", "motion": "bends NH₄ groups"}, {"frequency_cm-1": 1744, "symmetry": "B3g", "relative_intensity": null, "raman_active": true, "kinetic_energy": "H 100%", "motion": "bends NH₄ groups"}, {"frequency_cm-1": 1752, "symmetry": "Ag", "relative_intensity": null, "raman_active": true, "kinetic_energy": "H 99%", "motion": "bends NH₄ groups"}, {"frequency_cm-1": 1765, "symmetry": "B2g", "relative_intensity": null, "raman_active": true, "kinetic_energy": "H 98%", "motion": "bends NH₄ groups"}, {"frequency_cm-1": 1765, "symmetry": "B3u (∥ a)", "relative_intensity": 0, "raman_active": false, "kinetic_energy": "H 93%", "motion": "bends NH₄ groups"}, {"frequency_cm-1": 1773, "symmetry": "B1u (∥ c)", "relative_intensity": 1, "raman_active": false, "kinetic_energy": "H 94%", "motion": "bends NH₄ groups"}, {"frequency_cm-1": 3125, "symmetry": "B3g", "relative_intensity": null, "raman_active": true, "kinetic_energy": "H 91%", "motion": "stretches N–H antisymmetrically"}, {"frequency_cm-1": 3125, "symmetry": "Au", "relative_intensity": null, "raman_active": false, "kinetic_energy": "H 91%", "motion": "stretches N–H antisymmetrically"}, {"frequency_cm-1": 3134, "symmetry": "B2u (∥ b)", "relative_intensity": 96, "raman_active": false, "kinetic_energy": "H 91%", "motion": "stretches N–H antisymmetrically"}, {"frequency_cm-1": 3134, "symmetry": "B1g", "relative_intensity": null, "raman_active": true, "kinetic_energy": "H 91%", "motion": "stretches N–H antisymmetrically"}, {"frequency_cm-1": 3146, "symmetry": "Ag", "relative_intensity": null, "raman_active": true, "kinetic_energy": "H 92%", "motion": "stretches N–H antisymmetrically"}, {"frequency_cm-1": 3146, "symmetry": "B1u (∥ c)", "relative_intensity": 39, "raman_active": false, "kinetic_energy": "H 98%", "motion": "stretches N–H"}, {"frequency_cm-1": 3147, "symmetry": "B2g", "relative_intensity": null, "raman_active": true, "kinetic_energy": "H 96%", "motion": "stretches N–H"}, {"frequency_cm-1": 3149, "symmetry": "Ag", "relative_intensity": null, "raman_active": true, "kinetic_energy": "H 97%", "motion": "stretches N–H"}, {"frequency_cm-1": 3151, "symmetry": "B3u (∥ a)", "relative_intensity": 2, "raman_active": false, "kinetic_energy": "H 97%", "motion": "stretches N–H"}, {"frequency_cm-1": 3153, "symmetry": "B3u (∥ a)", "relative_intensity": 91, "raman_active": false, "kinetic_energy": "H 93%", "motion": "stretches N–H antisymmetrically"}, {"frequency_cm-1": 3158, "symmetry": "B1u (∥ c)", "relative_intensity": 32, "raman_active": false, "kinetic_energy": "H 91%", "motion": "stretches N–H antisymmetrically"}, {"frequency_cm-1": 3170, "symmetry": "B2g", "relative_intensity": null, "raman_active": true, "kinetic_energy": "H 93%", "motion": "stretches N–H"}, {"frequency_cm-1": 3260, "symmetry": "Ag", "relative_intensity": null, "raman_active": true, "kinetic_energy": "H 92%", "motion": "stretches N–H antisymmetrically"}, {"frequency_cm-1": 3262, "symmetry": "B2g", "relative_intensity": null, "raman_active": true, "kinetic_energy": "H 92%", "motion": "stretches N–H antisymmetrically"}, {"frequency_cm-1": 3265, "symmetry": "B1u (∥ c)", "relative_intensity": 58, "raman_active": false, "kinetic_energy": "H 92%", "motion": "stretches N–H antisymmetrically"}, {"frequency_cm-1": 3279, "symmetry": "B3u (∥ a)", "relative_intensity": 31, "raman_active": false, "kinetic_energy": "H 92%", "motion": "stretches N–H antisymmetrically"}, {"frequency_cm-1": 3522, "symmetry": "B3g", "relative_intensity": null, "raman_active": true, "kinetic_energy": "H 94%", "motion": "stretches O–H"}, {"frequency_cm-1": 3522, "symmetry": "Au", "relative_intensity": null, "raman_active": false, "kinetic_energy": "H 94%", "motion": "stretches O–H"}, {"frequency_cm-1": 3530, "symmetry": "B1g", "relative_intensity": null, "raman_active": true, "kinetic_energy": "H 94%", "motion": "stretches O–H"}, {"frequency_cm-1": 3530, "symmetry": "B2u (∥ b)", "relative_intensity": 77, "raman_active": false, "kinetic_energy": "H 94%", "motion": "stretches O–H"}, {"frequency_cm-1": 3556, "symmetry": "B1u (∥ c)", "relative_intensity": 100, "raman_active": false, "kinetic_energy": "H 94%", "motion": "stretches O–H"}, {"frequency_cm-1": 3561, "symmetry": "Ag", "relative_intensity": null, "raman_active": true, "kinetic_energy": "H 94%", "motion": "stretches O–H"}, {"frequency_cm-1": 3570, "symmetry": "B2g", "relative_intensity": null, "raman_active": true, "kinetic_energy": "H 94%", "motion": "stretches O–H"}, {"frequency_cm-1": 3589, "symmetry": "B3u (∥ a)", "relative_intensity": 0, "raman_active": false, "kinetic_energy": "H 94%", "motion": "stretches O–H"}]}, "structure": {"cell": {"a": 5.7, "b": 6.488, "c": 11.863}, "sites": [["N", "4c", 0.2324, 0.25, 0.1041], ["H", "4c", 0.0561, 0.25, 0.0833], ["H", "4c", 0.334, 0.25, 0.0323], ["H", "8d", 0.2334, 0.6225, 0.6541], ["H", "8d", 0.2384, 0.5279, 0.8338], ["Al", "4c", 0.484, 0.25, 0.7504], ["C", "4c", 0.2375, 0.25, 0.5387], ["O", "4c", 0.0373, 0.25, 0.5911], ["O", "4c", 0.2424, 0.25, 0.4317], ["O", "4c", 0.4313, 0.25, 0.5945], ["O", "8d", 0.2337, 0.058, 0.7664]], "relaxed_in": "r²SCAN+rVV10", "starting_structure": "a calculated one from the Materials Cloud three-dimensional crystals database, as copied in the data set Massive Atomic Diversity"}, "ground_state": {"method": "r²SCAN+rVV10", "program": "dft", "energy_above_hull_meV_per_atom": 0, "magnetic_order": "none"}, "notes_on_the_results": {"notes": ["The second strongest line, at 3134 cm⁻¹, is 96% as strong as the strongest, so a small error could make them change places.", "The Born charges, as means over directions and each element's atoms, are −0.85 for N, 0.56 for H, 2.97 for Al, 2.17 for C and −1.53 for O. A line's dipole needn't follow from the mean Born charges, since their principal values run from 0.23 to 1.16 for H, from 0.29 to 3.34 for C and from −2.57 to −0.64 for O.", "The lowest vibration at Γ, at 40 cm⁻¹, is too near zero to tell whether the crystal would distort."]}, "run_times": {"this_property": ["r²SCAN+rVV10 finite-difference Γ-point phonons with their ground state (56 atoms, 24 k-points): 2.9 min on 16 vCPUs (AMD EPYC).", "r²SCAN DFPT permittivity and Born charges with their ground state (56 atoms, 24 k-points, further k-points of its own for the field's response): 18 s on 16 vCPUs (AMD EPYC).", "Together these used 51 vCPU-minutes."]}}